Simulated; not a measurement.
{"property": "core-level binding energies and their shifts (XPS)", "surface": "dried amorphous SiO₂, with strained, exposed Si and 1.4 free OH per nm²", "species": "CoCp(CO)2 (dicarbonyl(cyclopentadienyl)cobalt), after a reaction on the surface. Its Co is bonded to 1 Si of the surface; 1 of its C is bonded to 1 O of the surface. It has gone into one of the slab's bonds. Within the slab 1 Si–O bond opened.", "structure_from": "r²SCAN+rVV10 in our DFT code relaxed it, after a search with a learned potential. That search was for the whole adsorbate and met this product on the way, so other products may lie lower, and the barrier to it wasn't calculated.", "series": ["Core levels of the products of the adsorption of CoCp(CO)2 on amorphous SiO₂, changing how the surface is ended"], "slab": "The slab was cut from a glass that the learned potential PET-MAD-S 1.6 quenched from the melt, and that r²SCAN+rVV10 relaxed to zero stress. Its lower part is held, and the cut bonds there are capped with H or OH. That potential chose which silanols to condense, and annealed the top, and r²SCAN+rVV10 then chose among several forms. Here its cell has 60 O, 29 Si, 13 H, Co and 7 C in all, on 1.45 nm², which makes 0.69 of the added species per nm². This is one patch of 1.5 nm² of one glass, whose sites differ from each other and from other patches'. It has strained small rings, and hollows about 5 Å deep. Its two silanols are a vicinal pair, with no hydrogen bond. One top Si is strongly flattened, and may be unusually reactive. The clean face is metastable, as a rearranged form of a slab of 95 atoms lies about 2.4 eV lower in r²SCAN+rVV10.", "definition": "A binding energy is the energy that takes one electron out of that atom's core shell, with the other electrons relaxed and the nuclei held, as in the main line of an X-ray photoelectron spectrum (XPS). It counts from the clean face's vacuum level, with the substrate's own lines held where they are on the clean face, as spectra are aligned in practice. A measured spectrum counts from the sample's Fermi level, and so lies several eV lower, so it's the distances between the lines here, the substrate's included, that compare with one. A shift is this line less the other, so that a positive one is a higher binding energy. Its initial-state part is the change in the depth of the shell's Kohn–Sham level without a hole, and its final-state part is the rest, which is negative where the hole is better screened. Satellites, multiplets and vibrations are left out.", "method": "Plane-wave PAW DFT in VASP 6.6.1, in r²SCAN, HSE06 and PBEsol, all on that one structure, with a cutoff of 450 eV, real-space projectors, Gaussian smearing of 0.05 eV, the Γ point, and the Coulomb kernel cut off across the vacuum. The PAW files are O, Si_GW, H, Co and C. Each energy is the difference of two self-consistent total energies, with and without the hole (ΔSCF). The hole is spherical and has no spin, and the rest of the core is frozen. The runs have no spin. The electron leaves the slab. Our own classical correction turns the thin slab, with a hole in every cell, into a thick solid with one hole. It treats the hole as a charge in a layered dielectric (after Komsa and Pasquarello, Phys. Rev. Lett. 110, 095505, 2013), whose permittivity is the slab's own answer to a field in r²SCAN. With a hole the bands' fillings are held, with few or no empty bands, so VASP's warnings of too few bands and of their order are expected. The energy is minimised until a step gains under 3 meV, or for at most 16 steps (twice, if those still gain over 30), in PBEsol from the ground state's orbitals, and then in each other functional from the last one's. That aims at the state which grows out of the ground state, though where the hole pulls an empty level down, electrons can drift into it. Charges are Bader's, from critic2, and count the hole's own. They're only a rough guide to a shift, since a hole makes its atom's basin swell, and the border between two atoms of one element moves easily. So a species' gain of Bader electrons overstates what the hole draws from the slab, most of all where its atom is bonded to the surface. A bond here is a distance within about 0.4 Å of the sum of two covalent radii.", "scale": "The calculation gives only differences, so each functional is made to match one measured line of each element, which no shift depends on: Co 2p3/2 at 778.06 eV from the Fermi level in CoTe₂ (as given by Shelke et al., 2025), with HSE06 made to match r²SCAN on CoCp(CO)2 gas instead; C 1s at 290.84 eV in CH4 gas (as given by Wang and Chong, 2025); O 1s at 539.9 eV in H2O gas (as given by Ozaki et al., 2016); Si 2p3/2 at 107.1 eV in SiH4 gas (our estimate from the 107.3 eV that Ozaki et al., 2016 give for Si 2p, which we take for the doublet's centre). ", "known_errors": "Our lab check was on OH, water and small molecules on oxides, half of them on TiO₂. r²SCAN missed 14 measured shifts between two lines of one element in one sample by 0.30 eV on average, or 11% of their mean size (HSE06 by 0.31 eV and PBEsol by 0.29 eV), and by 1.1 at most, and had the right sign in 14 of the 14 of 0.2 eV or more. It missed 4 distances between lines of unlike elements by 0.34 eV on average, or 0.16% (HSE06 by 0.26 eV and PBEsol by 0.53 eV), and by 0.5 at most. That met our own marks. It had no case like this one, with such a species on this sort of substrate, so these values' errors may be larger. A transition metal's own line in a compound is less sure: r²SCAN missed 6 measured shifts of Ti, Cr, Fe and Co between gases by 0.45 eV on average, or 18% (HSE06 by 0.30 eV). The scale of Co is set in a metallic crystal, and carries over to other materials less well. On such scales r²SCAN's binding energies of gases were off from measurements by -0.1 to +0.1 eV for Sn, -1.2 to -0.3 eV for Ti, -1.1 to -0.3 eV for Cr, +0.3 to +0.4 eV for Fe and +0.2 to +0.9 eV for Co (at most 0.3%), and no other element was tested. A distance between such a line and another element's has that error too, and shifts between like compounds should be surer. On the molecules by which we chose the PAW files, r²SCAN's shifts differed on average from those of all-electron PySCF, whose whole core relaxes, by 0.04 eV for Co (5%; 2 molecules; 0.17 eV in the final-state part alone), 0.05 eV for C (1%; 10 molecules; 0.03 eV in the final-state part alone), 0.03 eV for O (2%; 8 molecules; 0.05 eV in the final-state part alone) and 0.18 eV for Si (7%; 6 molecules; 0.11 eV in the final-state part alone). In tests on a few insulators and semiconductors, a line moved by 0.03 eV on average and 0.16 at most with the holes twice as far apart, at the same coverage (21 holes, in PBEsol); by 0.03 eV on average and 0.10 at most with a thicker slab (9 holes, in PBEsol); by 0.01 eV on average and 0.08 at most with a finer k-mesh (15 holes, in PBEsol); by 0.03 eV on average and 0.13 at most with a cutoff of 600 eV and exact projectors (9 holes, in r²SCAN). Between our thin slabs of one compound, the distance of the substrate's own lines from each other varies by up to about 0.4 eV (0.7 in SrTiO₃). No shift of a surface species from a free molecule was checked against measurements, and such a one also has the error of the face's vacuum level. The lines are for this coverage, and include the field of the species in the other cells. In three PBEsol tests outside metals, a quarter of the coverage moved a line by 0.14 to 0.37 eV, or 14 to 27% of the species' change to the vacuum level. A line also depends on its structure: bonds 0.02 Å shorter moved one molecule's Hf 4f by 0.22 eV.", "substrate": {"about": "Its own lines are of a hole on one atom near the clean slab's middle, which is only 5 Å under its outermost atoms, moved by their initial-state shifts to the mean of that element's atoms there.", "binding_energy_eV": {"Si 2p3/2": {"r²SCAN": 108.81, "HSE06": 108.85, "PBEsol": 108.57}, "O 1s": {"r²SCAN": 538.17, "HSE06": 538.16, "PBEsol": 538.18}}, "standard_deviation_of_those_atoms'_levels_in_r²SCAN_eV": {"Si": 0.18, "O": 0.16}, "electronic_permittivity_in_the_slab's_middle_in_r²SCAN": 2.3, "change_of_the_vacuum_level_from_the_clean_face's_in_r²SCAN_eV": -0.81}, "lines": [{"line": "Co 2p3/2", "atom": "Co1", "which_is": "Co in C7H5CoO2, bonded to 7 C, and to Si of the surface", "atoms_like_it_with_itself": 1, "bond_lengths_ang": {"C": "1.71 to 2.11", "surface Si": [2.22]}, "height_over_the_clean_face's_outermost_heavy_atom_ang": 0.5, "binding_energy_eV": {"r²SCAN": 787.0, "HSE06": 787.22, "PBEsol": 786.81}, "shifts": [{"from": "free CoCp(CO)2's Co bonded to 7 C", "eV": {"r²SCAN": 0.53, "HSE06": 0.74, "PBEsol": 0.38}, "initial-state_part_in_r²SCAN_eV": 1.52, "final-state_part_in_r²SCAN_eV": -0.99}], "in_r²SCAN": {"bader_charge_without_and_with_the_hole_e": [0.31, 0.17], "species'_gain_of_bader_electrons_with_the_hole": 0.34, "correction_for_the_hole's_images_already_included_eV": 2.33}}, {"line": "C 1s", "atom": "C2", "which_is": "C in C7H5CoO2, bonded to O and Co, and to O of the surface", "atoms_like_it_with_itself": 1, "bond_lengths_ang": {"O": [1.21], "Co": [1.89], "surface O": [1.37]}, "height_over_the_clean_face's_outermost_heavy_atom_ang": -0.7, "binding_energy_eV": {"r²SCAN": 293.59, "HSE06": 293.8, "PBEsol": 293.58}, "shifts": [{"from": "free CoCp(CO)2's C bonded to O and Co", "eV": {"r²SCAN": 0.77, "HSE06": 0.58, "PBEsol": 0.71}, "initial-state_part_in_r²SCAN_eV": 1.55, "final-state_part_in_r²SCAN_eV": -0.78}], "in_r²SCAN": {"bader_charge_without_and_with_the_hole_e": [1.45, 0.55], "species'_gain_of_bader_electrons_with_the_hole": 0.71, "correction_for_the_hole's_images_already_included_eV": 2.29}}, {"line": "O 1s", "atom": "O3", "which_is": "O in C7H5CoO2, bonded to C", "atoms_like_it_with_itself": 1, "bond_lengths_ang": {"C": [1.21]}, "height_over_the_clean_face's_outermost_heavy_atom_ang": -0.6, "binding_energy_eV": {"r²SCAN": 537.23, "HSE06": 537.18, "PBEsol": 537.28}, "shifts": [{"from": "the substrate's own line", "eV": {"r²SCAN": -0.93, "HSE06": -0.98, "PBEsol": -0.9}, "initial-state_part_in_r²SCAN_eV": -0.23, "final-state_part_in_r²SCAN_eV": -0.7}, {"from": "free CoCp(CO)2's O bonded to C", "eV": {"r²SCAN": -1.79, "HSE06": -1.92, "PBEsol": -1.81}, "initial-state_part_in_r²SCAN_eV": -1.04, "final-state_part_in_r²SCAN_eV": -0.75}], "in_r²SCAN": {"bader_charge_without_and_with_the_hole_e": [-1.19, -0.71], "species'_gain_of_bader_electrons_with_the_hole": 0.27, "correction_for_the_hole's_images_already_included_eV": 2.29}}, {"line": "O 1s", "atom": "O4", "which_is": "O in C7H5CoO2, bonded to C", "atoms_like_it_with_itself": 1, "bond_lengths_ang": {"C": [1.15]}, "hydrogen_bonds": ["accepted from O, 2.17 Å from the H"], "height_over_the_clean_face's_outermost_heavy_atom_ang": 0.6, "binding_energy_eV": {"r²SCAN": 539.56, "HSE06": 539.75, "PBEsol": 539.47}, "shifts": [{"from": "the substrate's own line", "eV": {"r²SCAN": 1.39, "HSE06": 1.59, "PBEsol": 1.3}, "initial-state_part_in_r²SCAN_eV": 2.09, "final-state_part_in_r²SCAN_eV": -0.7}, {"from": "free CoCp(CO)2's O bonded to C", "eV": {"r²SCAN": 0.53, "HSE06": 0.65, "PBEsol": 0.39}, "initial-state_part_in_r²SCAN_eV": 1.28, "final-state_part_in_r²SCAN_eV": -0.75}], "in_r²SCAN": {"bader_charge_without_and_with_the_hole_e": [-1.16, -0.69], "species'_gain_of_bader_electrons_with_the_hole": 0.27, "correction_for_the_hole's_images_already_included_eV": 2.36}}, {"line": "C 1s", "atom": "C5", "which_is": "C in C7H5CoO2, bonded to O and Co", "atoms_like_it_with_itself": 1, "bond_lengths_ang": {"O": [1.15], "Co": [1.71]}, "height_over_the_clean_face's_outermost_heavy_atom_ang": 0.6, "doubt": "Its energy was slow to settle, probably as electrons drifted into a level that the hole pulls down. So every functional's value may include some or all of that transfer, and a measured line may be split, or lie higher. ", "binding_energy_eV": {"r²SCAN": 293.35, "HSE06": 293.95, "PBEsol": 293.26}, "shifts": [{"from": "free CoCp(CO)2's C bonded to O and Co", "eV": {"r²SCAN": 0.53, "HSE06": 0.72, "PBEsol": 0.39}, "initial-state_part_in_r²SCAN_eV": 1.32, "final-state_part_in_r²SCAN_eV": -0.79}], "in_r²SCAN": {"bader_charge_without_and_with_the_hole_e": [0.99, 0.39], "species'_gain_of_bader_electrons_with_the_hole": 0.31, "correction_for_the_hole's_images_already_included_eV": 2.36}}, {"line": "C 1s", "atom": "C6", "which_is": "C in C7H5CoO2, bonded to H, 2 C and Co", "atoms_like_it_with_itself": 5, "bond_lengths_ang": {"H": [1.08], "C": [1.41, 1.43], "Co": [2.09]}, "height_over_the_clean_face's_outermost_heavy_atom_ang": 1.4, "binding_energy_eV": {"r²SCAN": 291.06, "HSE06": 291.17, "PBEsol": 291.09}, "shifts": [{"from": "free CoCp(CO)2's C bonded to H, 2 C and Co", "eV": {"r²SCAN": 0.15, "HSE06": 0.3, "PBEsol": 0.07}, "initial-state_part_in_r²SCAN_eV": 0.93, "final-state_part_in_r²SCAN_eV": -0.78}], "in_r²SCAN": {"bader_charge_without_and_with_the_hole_e": [-0.13, -1.2], "species'_gain_of_bader_electrons_with_the_hole": 0.28, "range_of_the_like_atoms'_initial-state_shifts_from_this_one_eV": [-0.17, 0.11], "correction_for_the_hole's_images_already_included_eV": 2.39}}, {"line": "O 1s", "atom": "O7", "which_is": "surface O bonded to Si, and to C of the species", "atoms_like_it_with_itself": 1, "bond_lengths_ang": {"Si": [1.67], "species C": [1.37]}, "height_over_the_clean_face's_outermost_heavy_atom_ang": -1.8, "binding_energy_eV": {"r²SCAN": 538.22, "HSE06": 538.19, "PBEsol": 538.27}, "shifts": [{"from": "the substrate's own line", "eV": {"r²SCAN": 0.06, "HSE06": 0.03, "PBEsol": 0.09}, "initial-state_part_in_r²SCAN_eV": 0.69, "final-state_part_in_r²SCAN_eV": -0.63}], "in_r²SCAN": {"bader_charge_without_and_with_the_hole_e": [-1.38, -0.81], "correction_for_the_hole's_images_already_included_eV": 2.23}}, {"line": "Si 2p3/2", "atom": "Si8", "which_is": "surface Si bonded to 3 O, and to Co of the species", "atoms_like_it_with_itself": 1, "bond_lengths_ang": {"O": [1.65, 1.66, 1.68], "species Co": [2.22]}, "height_over_the_clean_face's_outermost_heavy_atom_ang": -1.1, "binding_energy_eV": {"r²SCAN": 107.88, "HSE06": 107.97, "PBEsol": 107.77}, "shifts": [{"from": "the substrate's own line", "eV": {"r²SCAN": -0.93, "HSE06": -0.88, "PBEsol": -0.8}, "initial-state_part_in_r²SCAN_eV": -0.13, "final-state_part_in_r²SCAN_eV": -0.8}], "in_r²SCAN": {"bader_charge_without_and_with_the_hole_e": [2.67, 2.44], "correction_for_the_hole's_images_already_included_eV": 2.26}}], "agreement_of_the_functionals": {"shifts_whose_sign_they_agree_on": 8, "shifts_whose_sign_they_disagree_on": 0, "other_shifts_within_0.1_eV_of_zero_in_one_or_more": 2, "their_mean_span": "0.21 eV, or 27% of the shifts' mean size"}, "clean_face's_top_atoms'_binding_energies_in_r²SCAN_eV": ["O bonded to H and Si, 0.3 Å deep: 538.64", "Si bonded to 4 O, 1.1 Å deep: 109.34", "O bonded to 2 Si, 1.6 Å deep: 537.91"], "structure": {"about": "In Å, with z along the outward normal. The atoms with lines are numbered, and the rest of the species and the slab's nearest atoms follow.", "cell_ang": [[12.048, 0.0, 0.0], [-0.184, 12.041, 0.0], [0.0, 0.0, 24.0]], "atoms": ["Co1 0.00 0.00 0.00", "C2 1.20 -0.72 -1.28", "O3 2.40 -0.69 -1.16", "O4 1.34 2.52 0.02", "C5 0.81 1.50 0.02", "C6 0.06 -1.91 0.85", "O7 0.62 -1.33 -2.36", "Si8 -1.13 0.91 -1.68", "C -1.75 -0.50 1.01", "C -1.23 -1.63 0.31", "C 0.35 -0.95 1.85", "C -0.78 -0.08 1.94", "H -2.72 -0.04 0.84", "H -1.72 -2.18 -0.48", "H 0.73 -2.69 0.51", "H 1.27 -0.87 2.40", "H -0.86 0.78 2.60", "O -1.75 2.39 -1.33", "O -0.13 1.34 -2.94", "Si 1.61 -1.56 -3.69", "O -2.51 -0.01 -1.92", "H 1.72 -7.38 -0.32", "O 2.00 -4.03 -1.23", "O 0.63 -1.97 -4.90", "O 2.33 -0.16 -4.03", "O 2.69 -2.72 -3.40", "O 4.53 -2.51 -1.54", "O -2.66 -4.81 -0.96", "Si -3.11 3.09 -1.84", "O -2.31 1.15 -4.50", "Si -4.11 0.29 -2.17", "Si 3.32 -3.50 -2.10", "O 2.03 -6.48 -0.44", "O 4.81 -0.35 -3.15", "Si 0.12 2.16 -4.33", "O -1.93 -1.45 -4.33", "O -4.26 1.86 -1.65", "H -3.62 -4.81 -1.00", "Si -0.90 -2.40 -5.17", "Si 5.59 -1.53 -2.37", "Si 1.28 -5.52 -1.50"]}, "run_times": ["the ground state of a slab in VASP, in PBEsol and then r²SCAN and then HSE06, with its answer to a field (110 atoms): 1,299 s on 16 vCPUs (Intel Xeon).", "a core hole of a slab in VASP, in PBEsol and then r²SCAN and then HSE06, 8 runs (110 atoms): 484 to 1,076 s each on 16 vCPUs (AMD EPYC, Intel Xeon)."]}